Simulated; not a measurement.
{"formula": "Ca2Ir4GaGe3", "space_group": "P-4m2", "property": "electric field gradients and quadrupole couplings", "method": {"name": "r²SCAN", "program": "dft", "known_error": "These runs use's own PAW data, which differ from the ground state's."}, "notes": ["The gradients are for atoms at rest. Vzz is the tensor's principal value of largest size. A coupling is the size of eQVzz/h, for the isotope's tabulated quadrupole moment Q (Stone, IAEA, INDC(NDS)-0833, 2021). A site's number counts its element's sites in the structure's order.", "Spin–orbit coupling is left out, which can move the gradients at and beside Ir. In our tests it moved some heavy elements' by next to nothing, and Bi's in Bi₂Se₃ by over half."], "caution": "Some of these results are doubtful; see the notes after them.", "values": {"sites": {"Ca": {"Vzz_1e21_V_per_m2": 0.86, "asymmetry": 0.14, "isotope": "43Ca", "quadrupole_coupling_size_MHz": 0.85, "highest_NQR_line_MHz": 0.182}, "Ir1": {"Vzz_1e21_V_per_m2": 16.8, "asymmetry": 0.0, "Vzz_axis": "along c", "isotope": "191Ir", "quadrupole_coupling_size_MHz": 331, "highest_NQR_line_MHz": 165}, "Ir2": {"Vzz_1e21_V_per_m2": 17.1, "asymmetry": 0.0, "Vzz_axis": "along c", "isotope": "191Ir", "quadrupole_coupling_size_MHz": 337, "highest_NQR_line_MHz": 169}, "Ir3": {"Vzz_1e21_V_per_m2": -14.2, "asymmetry": 0.5, "Vzz_axis": "along c (towards a neighbouring Ge)", "isotope": "191Ir", "quadrupole_coupling_size_MHz": 281, "highest_NQR_line_MHz": 146}, "Ga": {"Vzz_1e21_V_per_m2": -2.29, "asymmetry": 0.0, "isotope": "69Ga", "quadrupole_coupling_size_MHz": 9.48, "highest_NQR_line_MHz": 4.74}, "Ge1": {"Vzz_1e21_V_per_m2": -4.39, "asymmetry": 0.0, "isotope": "73Ge", "quadrupole_coupling_size_MHz": 20.8, "highest_NQR_line_MHz": 3.47}, "Ge2": {"Vzz_1e21_V_per_m2": -5.19, "asymmetry": 0.04, "isotope": "73Ge", "quadrupole_coupling_size_MHz": 24.6, "highest_NQR_line_MHz": 4.1}}}, "structure": {"cell": {"a": 4.175, "c": 10.286}, "sites": [["Ca", "2g", 0, 0.5, 0.2473], ["Ir", "1a", 0, 0, 0], ["Ir", "1b", 0.5, 0.5, 0], ["Ir", "2g", 0, 0.5, 0.633], ["Ga", "1c", 0.5, 0.5, 0.5], ["Ge", "1d", 0, 0, 0.5], ["Ge", "2g", 0, 0.5, 0.8717]], "relaxed_in": "r²SCAN", "starting_structure": "a calculated one from the Alexandria database"}, "ground_state": {"method": "r²SCAN", "program": "dft", "energy_above_hull_meV_per_atom": 18, "magnetic_order": "none"}, "notes_on_the_results": {"notes": ["By Löwdin's projections in the DFT code, Ir1's d orbitals hold 8.13 electrons, and dxy + dx²−y² − (dxz + dyz)/2 − dz² is −0.23, with z along the axis of Vzz; Ir2's d orbitals hold 8.13 electrons, and dxy + dx²−y² − (dxz + dyz)/2 − dz² is −0.23, with z along the axis of Vzz; Ir3's d orbitals hold 8.22 electrons, and dxy + dx²−y² − (dxz + dyz)/2 − dz² is +0.09, with z along the axis of Vzz. These counts move charge from anions to cations, so they compare only between sites with like neighbours, and to about 0.03 electron. A positive imbalance makes Vzz more positive, but uneven p orbitals, which aren't counted, often outweigh it.", "The gradient at Ir1, Ir2 and Ir3 is less sure than the known error says.", "At Ca, Ga, Ge1 and Ge2, a coarser mesh of k-points may change the gradient by up to a quarter, or by 0.04 × 10²¹ V/m² where it is small."]}, "run_times": {"this_property": ["r²SCAN single point with electric field gradients (10 atoms, 2,250 k-points): 1.9 min on 4 vCPUs (Intel Xeon).", "r²SCAN single point with electric field gradients on a coarser k-mesh as a check (10 atoms, 1,024 k-points): 66 s on 4 vCPUs (Intel Xeon).", "r²SCAN single point (10 atoms, 486 k-points): 48 s on 4 vCPUs (AMD EPYC).", "Together these used 15 vCPU-minutes."]}}